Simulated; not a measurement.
{"formula": "Ta2MoIr", "space_group": "Fm-3m", "property": "Bader charges", "method": {"name": "r²SCAN, with Bader's analysis of the density", "program": "our DFT code", "known_error": "In our tests on over 100 crystals, our DFT code's and VASP's mean charges of an element differed by 0.01 e in the median, and by about 0.3 e at most, in perchlorates, where our DFT code's match a calculation with all the electrons."}, "notes": ["A Bader charge is not an oxidation state: in a salt it's usually smaller, and in an alloy it also counts how the atoms share the space.", "Our own script averages the atoms' charges, and gives any maximum of the density on a bond between two like atoms of a non-metal or metalloid to those atoms.", "Electrons between the atoms, as in an electride, count as an atom's unless the density has a maximum there.", "The values leave out spin–orbit coupling."], "structure": {"cell": {"a": 6.383}, "sites": [["Ta", "8c", 0.25, 0.25, 0.25], ["Mo", "4a", 0, 0, 0], ["Ir", "4b", 0.5, 0.5, 0.5]], "relaxed_in": "r²SCAN", "starting_structure": "a calculated one from the Materials Project"}, "values": {"mean_charges_e": {"Ta": 1.17, "Mo": -0.38, "Ir": -1.96}, "mean_basin_volumes_Å3": {"Ta": 13.5, "Mo": 16.7, "Ir": 21.3}}, "ground_state": {"method": "r²SCAN", "program": "our DFT code", "energy_above_hull_meV_per_atom": 31, "magnetic_order": "none"}, "run_times": {"this_property": ["Our DFT code, r²SCAN single point with Bader charges (4 atoms, 15×15×15 k-mesh): 16 s on 4 vCPUs (AMD EPYC)."]}}